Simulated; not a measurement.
{"formula": "TlPm(SO4)2", "space_group": "C2/m", "property": "orbital make-up of the electronic states", "method": {"name": "r²SCAN, with Löwdin's projections of the states", "program": "our DFT code", "known_error": "In our tests on 61 crystals, our DFT code and VASP agreed within 0.05 eV on a centre and 1 point on a share nine times in ten, but another choice of orbitals often changes a share by 10 to 60% of itself, and typically moves a centre by 0.1 eV, or by 0.3 for an early metal's d and 0.7 for a metal's p."}, "notes": ["Our DFT code projects the states on free atoms' orbitals, made orthogonal by Löwdin's method, and our own script averages over energy, so counts and shares are approximate.", "A shell's centre is the mean energy of the middle 80% of its filled states, over all its element's atoms, and its marks are the means around their 10% and 90% points. Its count includes its share of the bonds, so a formally empty shell has one too.", "What a shell has below the lowest energy that is counted, as in the 2s bands of N, O and F, is left out, so its count can be short.", "Energies are from the valence-band top, and states are counted down to −12 eV, or −17 for Tl 6s. A shell may have gaps between its marks, so its centre is a mean and needn't be a level. Weight in a distant band can pull a mark far out, and the centre too.", "The shares of the highest filled and the lowest empty state are means over any states that are degenerate with them. Those within 0.3 eV can differ, since a flatter band nearby can outweigh that state.", "The rest of the states lies in shells that aren't named, such as most elements' outer s, or in no orbital, as between the atoms. Most metals' empty p shells aren't projected on, so their neighbours' counts and shares take in part of that weight.", "The d shell of Pm is wide enough to take in part of the neighbours' states, so its weight in the filled states can be too high.", "These states are calculated without spin–orbit coupling, which would split Tl 6p.", "The remaining notes are on the crystal's structure and ground state.", "Pm is calculated as trivalent, with its 4f electrons held in the core, so their moment and levels are left out. Its PAW file is pslibrary's, regenerated with an added f projector that was set by agreement with VASP.", "The gap in r²SCAN is usually too narrow, but the 4f levels that are left out, above all Pr's and Tb's, can really lie inside a wide gap, and make the real one narrower still.", "With spin–orbit coupling a gap in r²SCAN is usually too narrow, so it needn't be nearer the real one than the gap without.", "The ground state's values with spin–orbit coupling are our DFT code's without it, plus the changes that VASP finds in r²SCAN, since our DFT code can't add it with our PAW files that hold 4f electrons in the core."], "caution": "The crystal's structure or ground state is in some doubt; see the notes after the results.", "values": {"filled_shells": {"Tl 6s": {"electrons_per_atom": 2.0, "centre_eV": -1.78, "lower_mark_eV": -3.7, "upper_mark_eV": -0.3}, "Tl 6p": {"electrons_per_atom": 0.4, "centre_eV": -3.24, "lower_mark_eV": -7.3, "upper_mark_eV": -1.2}, "Pm 5d": {"electrons_per_atom": 1.1, "centre_eV": -4.07, "lower_mark_eV": -8.3, "upper_mark_eV": -0.6}, "S 3p": {"electrons_per_atom": 1.2, "centre_eV": -5.94, "lower_mark_eV": -6.6, "upper_mark_eV": -3.9}, "O 2p": {"electrons_per_atom": 4.8, "centre_eV": -2.62, "lower_mark_eV": -6.5, "upper_mark_eV": -0.3}}, "shares_within_0.3_eV_of_the_valence_band_top_percent": {"O 2p": 93, "Tl 6s": 5, "the rest": 1}, "shares_within_0.3_eV_of_the_conduction_band_bottom_percent": {"Pm 5d": 53, "Tl 6p": 29, "O 2p": 5, "S 3p": 3, "the rest": 11}, "shares_of_the_highest_filled_state_percent": {"O 2p": 83, "Tl 6s": 15, "the rest": 2}, "shares_of_the_lowest_empty_state_percent": {"Tl 6p": 53, "Pm 5d": 14, "S 3p": 4, "O 2p": 2, "the rest": 28}}, "structure": {"cell": {"a": 8.91, "b": 5.58, "c": 8.491, "beta": 92.78}, "sites": [["Tl", "2a", 0, 0, 0], ["Pm", "2c", 0, 0, 0.5], ["S", "4i", 0.3681, 0, 0.7229], ["O", "4i", 0.2462, 0, 0.5967], ["O", "4i", 0.3113, 0, 0.8797], ["O", "8j", 0.0372, 0.2839, 0.3021]], "relaxed_in": "r²SCAN", "starting_structure": "a calculated one, made by putting other elements into a structure from the Materials Project or the Crystallography Open Database and relaxing it with the learned potential PET-OMat"}, "ground_state": {"method": "r²SCAN", "program": "our DFT code", "energy_above_hull_meV_per_atom": 24, "magnetic_order_without_4f_moments": "none"}, "notes_on_the_results": {"notes": ["The remaining notes are on the crystal's structure and ground state.", "The ground state's band edges weren't searched for again with spin–orbit coupling, so its gap with that may be too wide."]}, "run_times": {"this_property": ["Our DFT code, r²SCAN single point with density of states (12 atoms, 108 k-points, 1,008-point k-mesh for the density of states): 32 s on 16 vCPUs (Intel Xeon)."]}}